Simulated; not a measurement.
{"formula": "PdAu2Ge4", "space_group": "P2/m", "property": "electric field gradients and quadrupole couplings", "method": {"name": "r²SCAN", "program": "our DFT code", "known_error": "These runs use's own PAW data, which differ from the ground state's."}, "notes": ["The gradients are for atoms at rest. Vzz is the tensor's principal value of largest size. A coupling is the size of eQVzz/h, for the isotope's tabulated quadrupole moment Q (Stone, IAEA, INDC(NDS)-0833, 2021). A site's number counts its element's sites in the structure's order.", "Spin–orbit coupling is left out, which can move the gradients at and beside Au. In our tests it moved some heavy elements' by next to nothing, and Bi's in Bi₂Se₃ by over half."], "caution": "Some of these results are doubtful; see the notes after them.", "structure": {"cell": {"a": 4.747, "b": 4.156, "c": 7.321, "beta": 106.75}, "sites": [["Pd", "1a", 0, 0, 0], ["Au", "2n", 0.294, 0.5, 0.6053], ["Ge", "2m", 0.4296, 0, 0.8173], ["Ge", "2n", 0.1275, 0.5, 0.2225]], "relaxed_in": "r²SCAN", "starting_structure": "a calculated one from the Alexandria database"}, "values": {"sites": {"Pd": {"Vzz_1e21_V_per_m2": 2.5, "asymmetry": 0.02, "isotope": "105Pd", "quadrupole_coupling_size_MHz": 40.0, "highest_NQR_line_MHz": 12.0}, "Au": {"Vzz_1e21_V_per_m2": 10.2, "asymmetry": 0.88, "Vzz_axis": "along b", "isotope": "197Au", "quadrupole_coupling_size_MHz": 135, "highest_NQR_line_MHz": 75.7}, "Ge1": {"Vzz_1e21_V_per_m2": -6.05, "asymmetry": 0.3, "isotope": "73Ge", "quadrupole_coupling_size_MHz": 28.7, "highest_NQR_line_MHz": 4.74}, "Ge2": {"Vzz_1e21_V_per_m2": 5.98, "asymmetry": 0.13, "isotope": "73Ge", "quadrupole_coupling_size_MHz": 28.3, "highest_NQR_line_MHz": 4.72}}}, "ground_state": {"method": "r²SCAN", "program": "our DFT code", "energy_above_hull_meV_per_atom": 128, "magnetic_order": "none"}, "notes_on_the_results": {"notes": ["By Löwdin's projections in our DFT code, Au's d orbitals hold 9.57 electrons, and dxy + dx²−y² − (dxz + dyz)/2 − dz² is −0.05, with z along the axis of Vzz. These counts move charge from anions to cations, so they compare only between sites with like neighbours, and to about 0.03 electron. A positive imbalance makes Vzz more positive, but uneven p orbitals, which aren't counted, often outweigh it.", "The gradient at Pd is what is left of large parts that cancel. In our repeats of gradients over 0.3 × 10²¹ V/m² that passed our other checks, our DFT code's and VASP's sizes differed by over a quarter at 3 of 36 sites of Pd.", "The gradient at Au is less sure than the known error says. Those of linear gold(I) were 11 to 38% too small, and those of square-planar gold(III) up to 1.9 mm/s off, most of all where the measured one is near zero.", "At Pd, Ge1 and Ge2, a coarser mesh of k-points may change the gradient by up to a quarter, or by 0.04 × 10²¹ V/m² where it is small.", "Where the asymmetry is near 1, Vzz's sign and axis say little."]}, "run_times": {"this_property": ["Our DFT code, r²SCAN single point with electric field gradients (7 atoms, 2,856 k-points): 1.9 min on 16 vCPUs (Intel Xeon).", "Our DFT code, r²SCAN single point with electric field gradients on a coarser k-mesh as a check (7 atoms, 1,344 k-points): 94 s on 4 vCPUs (Intel Xeon).", "Our DFT code, r²SCAN single point (7 atoms, 640 k-points): 14 s on 16 vCPUs (AMD EPYC).", "Together these used 41 vCPU-minutes."]}}